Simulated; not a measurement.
{"formula": "Np(P2S6)2", "space_group": "I4_1/a", "property": "band gap", "method": {"name": "HSE06, without phonons or spin–orbit coupling", "program": "dft", "known_error": "We have no test on such magnets, and in our tests on four magnetic dioxides of actinides HSE06 missed the measured gap by 0.3 eV on average."}, "notes": ["The least direct gap is taken within one spin.", "HSE06's band edges were sought on its k-mesh, at points where the ground state's bands lie at or near their edges, and where its own levels pointed to a narrower gap. So a place that symmetry doesn't fix is usually taken from those bands, and is only rough.", "Spin–orbit coupling, which is left out, splits a partly filled f shell, and may change this gap markedly.", "Coordinates of k are in the reciprocal axes of the conventional cell.", "The remaining notes are on the crystal's structure and ground state.", "A partly filled 5f shell has several states in r²SCAN, and a calculation can end in one that is up to 0.1 eV per atom above the lowest, with another gap and another ranking of the magnetic orders.", "The ground state's moments on neptunium are the spins alone, without the orbital moments that spin–orbit coupling brings. The real moments on neptunium, and their order, may be quite different, or they may vanish.", "r²SCAN puts the filled 5f levels of neptunium too high and the empty ones too low, so the real gap may be much wider than r²SCAN's.", "r²SCAN can choose the wrong magnetic order, or give one to a crystal that really has none."], "caution": "The crystal's structure or ground state is in some doubt; see the notes after the results.", "values": {"band_gap_eV": 2.24, "gap_type": "indirect", "valence_top_at": "near k = (0.33, 0.33, 0)", "conduction_bottom_at": "zone-boundary point k = (0.5, 0, 0.5)", "least_direct_gap_eV": 2.28, "least_direct_gap_at": "near k = (0.33, 0.33, 0)", "band_gap_with_spin_orbit_eV": null}, "structure": {"origin_choice": 2, "cell": {"a": 13.167, "c": 9.862}, "sites": [["Np", "4a", 0, 0.25, 0.125], ["P", "16f", 0.0063, 0.0662, 0.3807], ["S", "16f", 0.0635, 0.4194, 0.5745], ["S", "16f", 0.0833, 0.3665, 0.9034], ["S", "16f", 0.0919, 0.4282, 0.2267]], "relaxed_in": "r²SCAN", "starting_structure": "a measured one from the Crystallography Open Database"}, "ground_state": {"method": "r²SCAN", "program": "dft", "energy_above_hull_meV_per_atom": 0, "band_gap_eV": 1.23, "band_gap_with_spin_orbit_eV": 1.15, "magnetic_order": "ferromagnetic", "kind_of_order_is_decided_in_this_method": false}, "notes_on_the_results": {"notes": ["Both edges belong to the majority spin.", "HSE06 with spin–orbit coupling isn't set up here for magnets. The change that the coupling makes in r²SCAN would leave a gap of 2.16 eV, but what it does to this partly filled shell there needn't hold in HSE06.", "The remaining notes are on the crystal's structure and ground state.", "Its volume ends 6% larger than in the measured structure from which it began, which is beyond the usual error.", "The magnetic order is undecided, since the lowest states are too close to rank with confidence. The spins lie 7.0 Å or more apart and hardly couple, so they would be paramagnetic at all but the lowest temperatures.", "A run with spin–orbit coupling can settle in several states, so it was started both afresh and from the saved density of a run without the coupling. The start from the density gives the values with the coupling, since it ended 387 meV per Np atom below the fresh start, which had a gap of 0.50 eV. These starts can't rule out a still lower state. Each run that read the density was on the DFT code, and its time includes a repeat of the run that saved it."]}, "run_times": {"this_property": ["HSE06 single point with band energies, 2 runs (34 atoms, 3×3×3 k-mesh, bands at 5 k-points, spin-polarised): 14 to 22 min each on 32 vCPUs (AMD EPYC).", "PBEsol+U single point, 2 runs (34 atoms, 2×2×2 k-mesh, spin-polarised): 56 to 77 s each on 4 vCPUs (AMD EPYC).", "PBEsol+U search for the lowest filling of the orbitals (34 atoms, 2×2×2 k-mesh, spin-polarised, light settings): 4.8 min on 4 vCPUs (AMD EPYC).", "Together these used 19 vCPU-hours."]}}